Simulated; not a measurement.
{"formula": "CdZnSe2", "space_group": "P-4m2", "property": "point defect", "of": {"defect": "interstitial Se"}, "method": {"name": "HSE06 supercell at one k-point, with the atoms held where r²SCAN+rVV10 left them after a search in PBEsol, and corrected for its size", "program": "VASP 6.6.1, with our DFT code for the band gap and the permittivities, and pydefect 0.10.1 for the correction", "known_error": "This sort of defect wasn't checked systematically, but donors' levels deeper than 0.1 eV were 0.3 eV from measured ones on average, and anion vacancies' 0.5 eV."}, "notes": ["Charges from +2 to −2 were calculated, in a supercell of 48 atoms whose images lie 11.0 Å apart. There, at one mean-value k-point, away from Γ, VASP relaxed 17 defect structures with PBEsol, and then, with r²SCAN+rVV10, the best at each charge that the defect held. A relaxation stops, often at its first step in the second functional, once it is predicted to gain under 4 meV more in the first or 8 meV in the second, and that gain is counted. One that runs out of steps may have up to 50 meV left. The size correction (after Kumagai and Oba) uses a static permittivity of 9.6 to 9.8 by axis.", "Each charge's spin was chosen in PBEsol, at a k-point that splits degenerate levels, so a higher one may be the true one. Only its likeliest places were calculated, so a lower one may have been missed. Only the nearest neighbours are listed, so longer bonds may be left out.", "The remaining notes are on the crystal's structure and ground state.", "The gap in r²SCAN+rVV10 is typically 20 to 30% too narrow, by our tests."], "values": {"host_band_gap_eV": 1.84, "stable_charges": [1, 0], "transition_levels": [{"charges": "+1/0", "above_valence_band_eV": 0.31, "below_conduction_band_eV": 1.53}]}, "structure": {"cell": {"a": 4.125, "c": 5.939}, "sites": [["Cd", "1a", 0, 0, 0], ["Zn", "1c", 0.5, 0.5, 0.5], ["Se", "2g", 0, 0.5, 0.2739]], "relaxed_in": "r²SCAN+rVV10", "starting_structure": "a calculated one from the Materials Project"}, "ground_state": {"method": "r²SCAN+rVV10", "program": "our DFT code", "energy_above_hull_meV_per_atom": 14, "magnetic_order": "none"}, "notes_on_the_results": {"notes": ["VASP then ran HSE06 on three of the defect's structures and on the perfect cell, with the atoms held. Those are the states that were stable in r²SCAN or might become so, and the hybrid hasn't tested any other charge. The valence-band top is the perfect cell's highest level, moved by r²SCAN's step from its k-point to the true top, and the gap of 1.8 eV is HSE06's by our DFT code.", "As the Fermi level rises through the gap, the defect's charge goes from +1 to 0. (+1/0) lies 0.31 eV above the valence-band top and 1.53 eV below the conduction-band bottom. No negative state was found to be stable in the gap.", "Counting from the valence-band top, the study from r²SCAN+rVV10's energies, in the same gap, has (+1/0) at 0.28 eV.", "At a charge of 0, it has 1 Zn at 2.37 Å, 1 Se at 2.43 Å and 2 Cd at 2.81 to 2.84 Å, and one Se atom has moved 1.3 Å away from it. At a charge of +1, with one unpaired electron and 76% of the atoms' spin on two Se, it has 1 Se at 2.34 Å and 1 Zn at 2.42 Å, and one Se atom has moved 1.3 Å away from it.", "The remaining notes are on the crystal's structure and ground state.", "Another structure of this formula, one built by analogy in space group I-42d, lies 10 meV per atom below the crystal."]}, "run_times": {"this_property": ["Our DFT code, r²SCAN single point, 2 runs (4 atoms): 8 s (96 k-points) and 8 s (392 k-points) on 4 vCPUs (AMD EPYC).", "Our DFT code, r²SCAN single point with band energies, 3 runs (4 atoms): from 6 s (96 k-points, bands at 3 k-points) to 13 s (245 k-points, bands at 4 k-points) on 4 vCPUs, summing to 28 s.", "Our DFT code, HSE06 single point (4 atoms, 245 k-points): 20 s on 16 vCPUs (AMD EPYC).", "Our DFT code, r²SCAN DFPT Γ-point phonons, permittivity and Born charges with their ground state (4 atoms, 216 k-points, 1,000-point k-mesh for the density and further k-points of its own for the field's response): 3.3 min on 4 vCPUs (Intel Xeon).", "pydefect, finite-size charge corrections, 18 runs: 2 to 3 s each on 4 vCPUs (AMD EPYC), summing to 49 s.", "Its runs, timed or not, include those on the perfect crystal, and the semilocal search for the defect's structures."]}}